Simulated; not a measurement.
{"formula": "NbAs", "space_group": "Pnma", "property": "orbital make-up of the electronic states", "method": {"name": "r²SCAN, with Löwdin's projections of the states", "program": "our DFT code", "known_error": "In our tests on 61 crystals, our DFT code and VASP agreed within 0.05 eV on a centre and 1 point on a share nine times in ten, but another choice of orbitals often changes a share by 10 to 60% of itself, and typically moves a centre by 0.1 eV, or by 0.3 for an early metal's d and 0.7 for a metal's p."}, "notes": ["Our DFT code projects the states on free atoms' orbitals, made orthogonal by Löwdin's method, and our own script averages over energy, so counts and shares are approximate.", "A shell's centre is the mean energy of the middle 80% of its filled states, over all its element's atoms, and its marks are the means around their 10% and 90% points. Its count includes its share of the bonds, so a formally empty shell has one too.", "Energies are from the Fermi level, and states are counted down to −17 eV. A shell may have gaps between its marks, so its centre is a mean and needn't be a level. Weight in a distant band can pull a mark far out, and the centre too.", "Densities of states are of both spins, and are converged to about 5%, except beside narrow peaks and in dips. Those at the Fermi level are averaged over about 0.1 eV, so beside a steep edge they take in its tail.", "The rest of the states lies in shells that aren't named, such as most elements' outer s, or in no orbital, as between the atoms. Most metals' empty p shells aren't projected on, so their neighbours' counts and shares take in part of that weight."], "values": {"filled_shells": {"Nb 4d": {"electrons_per_atom": 4.3, "centre_eV": -2.59, "lower_mark_eV": null, "upper_mark_eV": -0.6}, "As 4s": {"electrons_per_atom": 1.5, "centre_eV": -11.53, "lower_mark_eV": -12.5, "upper_mark_eV": -9.0}, "As 4p": {"electrons_per_atom": 3.6, "centre_eV": -3.67, "lower_mark_eV": -5.6, "upper_mark_eV": -1.8}}, "states_at_the_fermi_level_per_eV_per_atom": 0.36, "mean_states_per_eV_per_atom_in_ranges_from_the_fermi_level": {"−1.5 to 0 eV": 0.59, "−0.3 to 0 eV": 0.37, "0 to 0.3 eV": 0.42, "0 to 1.5 eV": 0.57}, "shares_at_the_fermi_level_percent": {"Nb 4d": 80, "As 4p": 15, "As 4s": 1, "the rest": 3}, "states_at_the_fermi_level_per_eV_per_atom_of_its_element": {"Nb 4d": 0.57, "As 4s": 0.011, "As 4p": 0.11}}, "structure": {"cell": {"a": 6.3, "b": 3.535, "c": 6.494}, "sites": [["Nb", "4c", 0.0059, 0.25, 0.1863], ["As", "4c", 0.2014, 0.25, 0.5779]], "relaxed_in": "r²SCAN", "starting_structure": "a calculated one from the Alexandria database"}, "ground_state": {"method": "r²SCAN", "program": "our DFT code", "energy_above_hull_meV_per_atom": 69, "magnetic_order": "none"}, "notes_on_the_results": {"notes": ["Part of Nb 4d lies far down, among the s bands, which pull its lower mark down to −7.1 eV, so that isn't given as a value.", "Within 1.5 eV of the Fermi level the density of states, per eV and atom and averaged over about 0.1 eV, is highest (0.85) at +1.40 eV. Within 1.5 eV of the Fermi level it is lowest (0.36) at −0.05 eV.", "The remaining notes are on the crystal's structure and ground state.", "The crystal lies 69 meV per atom above another structure of this formula, a measured one (COD 1537320) in space group I4_1md."]}, "run_times": {"this_property": ["Our DFT code, r²SCAN single point with density of states (8 atoms, 360 k-points, 2,090-point k-mesh for the density of states): 19 s on 16 vCPUs (AMD EPYC)."]}}